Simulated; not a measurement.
{"formula": "Ta2NbRu3", "space_group": "P4/mmm", "property": "orbital make-up of the electronic states", "method": {"name": "r²SCAN, with Löwdin's projections of the states", "program": "our DFT code", "known_error": "In our tests on 61 crystals, our DFT code and VASP agreed within 0.05 eV on a centre and 1 point on a share nine times in ten, but another choice of orbitals often changes a share by 10 to 60% of itself, and typically moves a centre by 0.1 eV, or by 0.3 for an early metal's d and 0.7 for a metal's p."}, "notes": ["Our DFT code projects the states on free atoms' orbitals, made orthogonal by Löwdin's method, and our own script averages over energy, so counts and shares are approximate.", "A shell's centre is the mean energy of the middle 80% of its filled states, over all its element's atoms, and its marks are the means around their 10% and 90% points. Its count includes its share of the bonds, so a formally empty shell has one too.", "Energies are from the Fermi level, and states are counted down to −12 eV, or −17 for Ta 5d and Nb 4d. A shell may have gaps between its marks, so its centre is a mean and needn't be a level. Weight in a distant band can pull a mark far out, and the centre too.", "Densities of states are of both spins, and are converged to about 5%, except beside narrow peaks and in dips. Those at the Fermi level are averaged over about 0.1 eV, so beside a steep edge they take in its tail.", "The rest of the states lies in shells that aren't named, such as most elements' outer s, or in no orbital, as between the atoms. Most metals' empty p shells aren't projected on, so their neighbours' counts and shares take in part of that weight.", "These states are calculated without spin–orbit coupling, which would split Ta 5d."], "structure": {"cell": {"a": 3.063, "c": 10.171}, "sites": [["Ta", "2g", 0, 0, 0.3349], ["Nb", "1a", 0, 0, 0], ["Ru", "1d", 0.5, 0.5, 0.5], ["Ru", "2h", 0.5, 0.5, 0.1885]], "relaxed_in": "r²SCAN", "starting_structure": "a calculated one from the Alexandria database"}, "values": {"filled_shells": {"Ta 5d": {"electrons_per_atom": 3.7, "centre_eV": -3.83, "lower_mark_eV": -5.7, "upper_mark_eV": -1.4}, "Nb 4d": {"electrons_per_atom": 4.1, "centre_eV": -2.34, "lower_mark_eV": -4.6, "upper_mark_eV": -0.4}, "Ru 4d": {"electrons_per_atom": 7.3, "centre_eV": -3.36, "lower_mark_eV": -5.3, "upper_mark_eV": -1.4}}, "states_at_the_fermi_level_per_eV_per_atom": 0.57, "mean_states_per_eV_per_atom_in_ranges_from_the_fermi_level": {"−1.5 to 0 eV": 0.51, "−0.3 to 0 eV": 0.59, "0 to 0.3 eV": 0.62, "0 to 1.5 eV": 1.2}, "shares_at_the_fermi_level_percent": {"Ru 4d": 43, "Ta 5d": 26, "Nb 4d": 23, "the rest": 9}, "states_at_the_fermi_level_per_eV_per_atom_of_its_element": {"Ta 5d": 0.44, "Nb 4d": 0.79, "Ru 4d": 0.49}}, "ground_state": {"method": "r²SCAN", "program": "our DFT code", "energy_above_hull_meV_per_atom": 46, "magnetic_order": "none"}, "notes_on_the_results": {"notes": ["Within 1.5 eV of the Fermi level the density of states, per eV and atom and averaged over about 0.1 eV, is highest (1.71) at +1.15 eV. Within 1.5 eV of the Fermi level it is lowest (0.27) at −1.00 eV."]}, "run_times": {"this_property": ["Our DFT code, r²SCAN single point with density of states (6 atoms, 576 k-points, 3,087-point k-mesh for the density of states): 60 s on 4 vCPUs (Intel Xeon)."]}}